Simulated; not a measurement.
{"formula": "YCrF6", "space_group": "Fm-3m", "property": "refractive index and optical absorption", "method": {"name": "r²SCAN+U by independent particles, moved to HSE06's gap, without excitons, local fields, phonons or spin–orbit coupling", "program": "dft", "known_error": "We have no test on magnets, and in our tests on 54 other crystals with direct gaps over 1.2 eV, it missed the refractive index measured below the gap by 3% on average."}, "notes": ["In a magnet one shift for all transitions is crude, and those within an ion's own shell, which colour many such crystals, are missing.", "The onsets share the error of HSE06's gap. In our tests on 44 magnetic insulators of 3d metals, HSE06 missed the measured gap, mostly an edge of absorption, by 0.7 eV on average, and was usually too wide.", "The remaining notes are on the crystal's structure and ground state.", "In our tests on five chlorides and bromides, the gap in r²SCAN with a U was up to 1.5 eV too narrow. We have tested no fluoride, whose gap may be several eV too narrow.", "r²SCAN+U can choose the wrong magnetic order, or give one to a crystal that really has none."], "values": {"refractive_index_at_long_wavelengths": 1.42, "electronic_permittivity": 2.02, "refractive_index_at_589_nm": 1.43, "abbe_number": 74, "onset_of_direct_absorption_at_1_per_μm_eV": 6.91, "onset_above_band_gap_eV": 1.15, "onset_of_direct_absorption_at_10_per_μm_eV": 6.98, "direct_absorption_at_589_nm_per_μm": 0, "efficiency_of_an_ideal_solar_cell_0.5_μm_thick_by_direct_absorption_percent": 0.0}, "structure": {"cell": {"a": 8.153}, "sites": [["Y", "4a", 0, 0, 0], ["Cr", "4b", 0.5, 0.5, 0.5], ["F", "24e", 0.266, 0, 0]], "relaxed_in": "r²SCAN+U (U = 1 eV on Cr)", "starting_structure": "a calculated one, made by putting other elements into a structure from the Materials Project or the Crystallography Open Database and relaxing it with the learned potential PET-OMat"}, "ground_state": {"method": "r²SCAN+U", "program": "dft", "energy_above_hull_meV_per_atom": 47, "magnetic_order": "antiferromagnetic"}, "notes_on_the_results": {"notes": ["Every transition is moved up by 1.78 eV, which makes the least direct gap 5.81 eV, as in HSE06. The band gap in HSE06 is 5.77 eV, and without phonons nothing is absorbed between the two.", "The transition across r²SCAN+U's least direct gap is forbidden or nearly so: its Kane energy 2|p|²/m is under 0.01 eV. No transition at that point up to 3.0 eV higher has a mean Kane energy of 1 eV.", "Direct absorption that is under 1 per μm, but can still matter in a thick piece, begins at the least direct gap of 5.81 eV.", "The polarisations' onsets lie close together: their spread, from where one reaches 1 per μm to where all do, is 0.01 eV.", "Up to 13 eV, the mean ε₂, smoothed, has 5 peaks, of which the lowest in energy and the most prominent are 0.12 at 7.0 eV, 1.7 at 9.1 eV, 2.9 at 10.0 eV and 3.0 at 11.4 eV."]}, "run_times": {"this_property": ["HSE06 single point with band energies (16 atoms, 32 k-points, bands at 3 k-points, spin-polarised): 50 s on 16 vCPUs (AMD EPYC).", "r²SCAN+U single point with independent-particle optics, 2 runs (16 atoms, 216 k-points, spin-polarised): 23 s (1 k-point for the optics, 51 empty bands) and 4.2 min (75 empty bands) on 16 vCPUs (AMD EPYC).", "Together these used 86 vCPU-minutes."]}}